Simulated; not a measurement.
{"formula": "RbNa2Sn2Cl7", "space_group": "Imm2", "property": "relaxed structure and formation energy", "method": {"name": "r²SCAN+rVV10", "program": "dft"}, "notes": ["A learned potential took the relaxation's first steps, and DFT finished it. No distortion of lower symmetry was looked for, except any that an order of spins or orbitals brings, so the crystal may be unstable against one.", "The values with spin–orbit coupling rest on a further run, with no atom moved. All the others leave it out.", "The hull is built from a list of measured and predicted phases of these elements, in the same method. Most of those were relaxed by a learned potential and then loosely by DFT, which in a few left the potential's cell as it was.", "A label such as Cl1 counts that element's sites, in the structure's order.", "The formation energy is relative to bcc Rb, bcc Na, grey Sn and Cl₂ molecules.", "Our list of phases has no other structure of this formula, so none was compared.", "The gap of a halide in r²SCAN+rVV10 is typically 25 to 35% too narrow, by our tests.", "With spin–orbit coupling a gap in r²SCAN+rVV10 is usually too narrow, so it needn't be nearer the real one than the gap without."], "caution": "Some of these results are doubtful; see the notes after them.", "structure": {"cell": {"a": 5.533, "b": 21.523, "c": 5.666}, "sites": [["Rb", "2a", 0, 0, 0], ["Na", "4d", 0, 0.2521, 0.4572], ["Sn", "4d", 0, 0.3763, 1], ["Cl", "2b", 0, 0.5, 1.0499], ["Cl", "4d", 0, 0.117, 0.4696], ["Cl", "4d", 0, 0.2419, 0.9489], ["Cl", "4d", 0, 0.388, 0.5508]], "relaxed_in": "r²SCAN+rVV10", "before_relaxation": {"source": "a calculated one from the Alexandria database", "space_group": "Imm2", "cell": {"a": 5.677, "b": 23.036, "c": 5.762}, "sites": [["Rb", "2a", 0, 0, 0], ["Na", "4d", 0, 0.2501, 0.3941], ["Sn", "4d", 0, 0.3787, 0.8915], ["Cl", "2b", 0, 0.5, 0.8428], ["Cl", "4d", 0, 0.1227, 0.3836], ["Cl", "4d", 0, 0.2559, 0.893], ["Cl", "4d", 0, 0.3755, 0.4342]]}}, "values": {"formation_energy_eV_per_atom": -1.676, "energy_above_hull_meV_per_atom": 59, "cohesive_energy_eV_per_atom": 3.28, "band_gap_eV": 2.17, "gap_is_direct": true, "least_direct_gap_eV": 2.17, "density_g_per_cm3": 3.04, "volume_Å3_per_atom": 28.11, "magnetic_order": "none", "formation_energy_with_spin_orbit_eV_per_atom": -1.672, "band_gap_with_spin_orbit_eV": 1.98, "least_direct_gap_with_spin_orbit_eV": 2.0, "dimensions_of_bonding": 3, "is_polar": true, "nearest_neighbours_Å": {"Sn–Cl": 2.56, "Na–Cl": 2.77, "Rb–Cl": 3.66}, "neighbours": {"Rb": "12 Cl at 3.66 to 4.17 Å [RbCl₁₂ cuboctahedron]", "Na": "6 Cl at 2.77 to 2.97 Å [NaCl₆ octahedron, angles 84 to 105°]", "Sn": "6 Cl at 2.56 to 3.13 Å [SnCl₆ octahedron, uneven bonds, angles 79 to 100°]", "Cl1": "2 Sn at 2.68 Å (168° apart) and 4 Rb (2 at 3.76 and 2 at 4.17 Å)", "Cl2": "2 Sn at 2.78 Å, 1 Na at 2.91 Å and 2 Rb at 3.66 and 3.92 Å", "Cl3": "4 Na (2 at 2.77, 1 at 2.79 and 1 at 2.89 Å) and 1 Sn at 2.91 Å", "Cl4": "2 Sn at 2.56 and 3.13 Å, 1 Na at 2.97 Å and 2 Rb at 3.68 Å"}, "shortest_distances_of_other_pairs_Å": {"Na–Sn": 3.72, "Na–Na": 3.96}, "lowest_mixture_of_other_formulas": [{"formula": "RbSn2Cl5", "space_group": "I4/mcm", "share_of_atoms": 0.667, "formation_energy_eV_per_atom": -1.53, "structure_is_by_analogy": true}, {"formula": "NaCl", "space_group": "Fm-3m", "share_of_atoms": 0.333, "formation_energy_eV_per_atom": -2.147, "structure_is_from": "the Materials Project"}], "energy_above_that_mixture_meV_per_atom": 59}, "notes_on_the_results": {"notes": ["The crystal's relaxation moved far from the starting structure.", "Through its 6 Cl, Na shares edges with 4 Na and 4 Sn, and corners with 4 Na (Na–Cl–Na 171 to 174°). Through its 6 Cl, Sn shares edges with 4 Na, and corners with 5 Sn (Sn–Cl–Sn 168 to 171°). That count leaves out Rb.", "No moments survive from a start with parallel spins.", "The band gap is direct, at the zone-boundary point k = (0.5, 0.5, 0.5). The valence bands are as high at the zone-boundary point k = (0.5, 0, 0.5), to within 0.01 eV. Here k is in the reciprocal axes of the conventional cell."], "on_the_method": {"known_error": "On compounds with a large volume per atom in our tests, it missed measured formation enthalpies by 0.06 eV per atom and volumes by 1.7% on average. Its competing phases and elements may have used any of our builds. Put on one zero, their energies agreed within 0.13 meV per atom in nine of ten, but about one magnetic run in fifty ended in another state."}}, "run_times": {"relaxation_and_ground_state": ["The learned potential PET-MAD, first guess at the structure, which DFT may not use (12 atoms): 12 s on 4 vCPUs (Intel Xeon).", "r²SCAN+rVV10 single point, 3 runs (12 atoms): from 12 s (24 k-points) to 37 s (147 k-points) on 4 vCPUs (Intel Xeon), summing to 72 s.", "r²SCAN+rVV10 relaxation (12 atoms, 25 k-points, 12 steps): 56 s on 4 vCPUs (Intel Xeon).", "r²SCAN+rVV10 single point with band energies (12 atoms, 32 k-points, bands at 53 k-points): 7 s on 16 vCPUs (Intel Xeon).", "r²SCAN+rVV10 single point with band energies (12 atoms, 32 k-points, bands at 11 k-points): 23 s on 4 vCPUs (Intel Xeon).", "r²SCAN+rVV10+SOC single point with band energies, 2 runs (12 atoms, 24 k-points): 20 s (bands at 12 k-points) and 88 s (with a search for the band edges over many further k-points) on 16 vCPUs (Intel Xeon).", "Together these used 42 vCPU-minutes."]}}